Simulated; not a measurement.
{"formula": "WTe2", "space_group": "R3m", "property": "piezoelectric response", "method": {"name": "r²SCAN+rVV10, from the Berry phases and stresses of strained cells, the Born charges and the vibrations at Γ, at 0 K, with the response to a field in r²SCAN", "program": "dft", "known_error": "In our tests of r²SCAN on three crystals like wurtzite, d₃₃ was 2 to 20% from the measured one, and a soft crystal's coefficients, or those whose electrons' and atoms' parts largely cancel, can be much further off."}, "notes": ["The coefficients are the independent ones of one domain, in Voigt's notation, with x along a and y in the plane of a and b. e is for a held strain, and d for a free crystal. Both change sign in the inverted crystal.", "The values leave out spin–orbit coupling.", "The remaining notes are on the crystal's structure and ground state.", "Without spin–orbit coupling, a narrow gap in r²SCAN+rVV10 of a compound of Sb, Te, Hg or Tl can be too wide as well as too narrow.", "With spin–orbit coupling a gap in r²SCAN+rVV10 is usually too narrow, so it needn't be nearer the real one than the gap without."], "caution": "Some of these results are doubtful; see the notes after them.", "values": {"largest_longitudinal_e_C_per_m2": 0.43, "largest_longitudinal_d_pC_per_N": 3.8, "largest_shear_d_pC_per_N": 7.7, "size_of_hydrostatic_d_pC_per_N": 2.3, "largest_longitudinal_g_mV_m_per_N": 38.5, "largest_thickness_coupling_k2_percent": 0.8, "largest_shear_thickness_coupling_k2_percent": 2.0, "largest_clamped_film_e31f_C_per_m2": 0.5, "largest_harvesting_figure_GPa": 1.5, "e_C_per_m2": {"e15": 0.04, "e22": -0.43, "e31": 0.0, "e33": 0.1}, "d_pC_per_N": {"d15": 1.3, "d22": -3.8, "d31": -0.2, "d33": 2.7}, "elastic_constants_GPa": {"C11": 139, "C12": 27.3, "C13": 13.2, "C33": 38.4, "C44": 14.5, "C14": 3.3}}, "structure": {"cell": {"a": 3.543, "c": 21.452}, "sites": [["W", "3a", 0, 0, 0], ["Te", "3a", 0, 0, 0.2496], ["Te", "3a", 0, 0, 0.4172]], "relaxed_in": "r²SCAN+rVV10", "starting_structure": "a calculated one from the Open Quantum Materials Database"}, "ground_state": {"method": "r²SCAN+rVV10", "program": "dft", "energy_above_hull_meV_per_atom": 35, "magnetic_order": "none"}, "notes_on_the_results": {"notes": ["The longitudinal e is largest in size along (x, y, z) = (0.00, −1.00, 0.07), at +0.43 C/m². Of that, +0.19 comes from the electrons with the atoms held, and +0.24 from the atoms' shifts, which follow the vibration at 200 cm⁻¹ (58% W and 42% Te, by kinetic energy).", "A plate's most nearly longitudinal thickness vibration has a coupling k² of up to 0.8%, with the plate's normal along (x, y, z) = (0.00, −0.99, 0.15). Along it, the static permittivity with the cell held is 18.2, and the stiffness against stretching is 136 GPa. A shear thickness vibration's k² is up to 2.0%, with the normal along a. Its motion is along (x, y, z) = (0.00, 1.00, 0.08), with an e of 0.43 C/m² in size and a stiffness at zero field of 55.9 GPa. The static permittivity along that normal is 18.4.", "In a film that its substrate holds in the plane, the transverse coefficient e₃₁,f, which is the charge on its faces for a stretch in the plane, is up to 0.50 C/m² in size, with the film's normal along (x, y, z) = (0.00, −1.00, 0.06). With that normal, e₃₁,f is −0.50 C/m² for a stretch along (x, y, z) = (1.00, 0.00, 0.00), against −0.04 for one across that. Of the −0.50, −0.21 comes from the electrons with the atoms held, and −0.29 from the atoms' shifts, which follow the vibration at 200 cm⁻¹ (58% W and 42% Te, by kinetic energy). The harvesting figure e₃₁,f²/ε is up to 1.5 GPa, with the normal along (x, y, z) = (0.00, −0.99, 0.10), where the film's relative permittivity is 18.5.", "In size, the largest longitudinal d is 3.8 pC/N, along (x, y, z) = (0.00, −0.99, 0.10). The largest voltage coefficient g of a plate with electrodes on its faces, which is d over the free crystal's permittivity, both along its normal, is 38.5 mV m/N, along c. The largest shear coefficient of any cut is 7.7 pC/N in size, with the field along a, and the shear in a plane that contains the field. The hydrostatic coefficient, which is the polarisation that an equal pressure on all sides gives, is 2.3 pC/N in size. For a field along the polar axis, in whichever sense gives the larger result, the least of the three principal strain coefficients is −0.2 pC/N. That is no further from zero than its error of 0.8 pC/N, so its sign isn't settled.", "The remaining notes are on the crystal's structure and ground state.", "The crystal lies 35 meV per atom above another structure of this formula, one from the Materials Project in space group Pmn2_1."]}, "run_times": {"this_property": ["r²SCAN+rVV10 finite-difference Γ-point phonons with their ground state (3 atoms, 338 k-points): 12 s on 16 vCPUs (AMD EPYC).", "r²SCAN DFPT permittivity and Born charges with their ground state (3 atoms, 338 k-points, further k-points of its own for the field's response): 38 s on 4 vCPUs (AMD EPYC).", "r²SCAN+rVV10 single point with Berry-phase polarisation, 5 runs (3 atoms, 10×10×10 k-mesh): 8 to 13 s each on 4 vCPUs (AMD EPYC), summing to 58 s.", "Together these used 9.6 vCPU-minutes."]}}